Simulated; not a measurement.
{"formula": "Mg2FeRhAs2", "space_group": "Ibam", "property": "magnetic ground state among collinear orders", "method": {"name": "r²SCAN", "program": "dft", "known_error": "On metals of V to Ni other than oxides and halides in our tests, it told rightly whether a magnet has a net moment or is an antiferromagnet in 82 of 96, made strong magnets' net moments 14% too large on average, and gave moments to 13 of 22 that have no magnetic order. Its competing phases and elements may have used any of our builds. Put on one zero, their energies agreed within 0.13 meV per atom in nine of ten, but about one magnetic run in fifty ended in another state."}, "notes": ["The moments are spins alone, and a site's is that within a sphere whose radius is about 0.4 of its atom's shortest bond.", "r²SCAN puts the magnetic metals Cr, Fe and Co too low in energy beside many of their compounds, so one that has been made can seem unstable, most of all where that element is among its competing phases.", "Plain r²SCAN's moments in the antiferromagnetic metals that we tested were about right where the measured ones are large, but 1 to 2 μB too high where those are about 2 μB or less. Plain r²SCAN also gives moments, small or large, to many metals that have no magnetic order."], "caution": "Some of these results are doubtful; see the notes after them.", "values": {"magnetic_order": "antiferromagnetic", "kind_of_order_is_decided_in_this_method": false, "net_moment_μB_per_formula_unit": 0.0, "site_moments_μB": {"Fe": [2.72, -2.72], "Rh": [0.13, -0.13]}, "list_of_orders": [{"order": "parallel spins", "energy_meV_per_magnetic_atom": 0}, {"order": "the ground state's order (spins opposed in none of the Fe–Fe pairs at 2.81 Å, none at 5.79 Å and all at 6.77 Å)", "energy_meV_per_magnetic_atom": 2.3}, {"order": "spins opposed in none of the Fe–Fe pairs at 2.81 Å, half at 5.79 Å and 1/4 at 6.77 Å", "energy_meV_per_magnetic_atom": 30}, {"order": "spins opposed in none of the Fe–Fe pairs at 2.81 Å, all at 5.79 Å and half at 6.77 Å", "energy_meV_per_magnetic_atom": 63}, {"order": "spins opposed in all of the Fe–Fe pairs at 2.81 Å, none at 5.79 Å and all at 6.77 Å", "energy_meV_per_magnetic_atom": 94}]}, "structure": {"cell": {"a": 5.786, "b": 12.274, "c": 5.615}, "sites": [["Mg", "8j", 0.2332, 0.3421, 0], ["Fe", "4a", 0, 0, 0.25], ["Rh", "4b", 0.5, 0, 0.25], ["As", "8j", 0.2311, 0.1234, 0]], "relaxed_in": "r²SCAN", "starting_structure": "a calculated one from the Alexandria database"}, "ground_state": {"method": "r²SCAN", "program": "dft", "energy_above_hull_meV_per_atom": 130}, "notes_on_the_results": {"notes": ["By their coarse meshes of k-points, the list's energies can be several meV off.", "The magnetic order is undecided, since the lowest states are too close to rank with confidence. One of them has a net moment of 2.7 μB per formula unit, and the values are for another. Spins are parallel out to 6.43 Å, and opposed in all of the Fe–Fe pairs at 6.78 Å and in all at 7.34 Å. The spins form alternating (010) layers, 6.1 Å apart.", "This is the lowest state found from ten collinear starts. The list's distances and energies, per Fe, are from rougher runs with fewer k-points, on the structure relaxed from parallel spins. With the two compared states relaxed and with the full k-points, this state lies 0.3 meV per Fe below parallel spins. The list leaves out further states, from +65 up."]}}